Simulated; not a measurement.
{"formula": "Eu2Zn(BO3)2", "space_group": "C2/m", "property": "band gap", "method": {"name": "HSE06, without phonons or spin–orbit coupling", "program": "our DFT code", "known_error": "In our tests on three rock-salt chalcogenides of divalent europium, HSE06's gap was 1 to 1.5 eV narrower than the measured one, and we have no test on its other compounds."}, "notes": ["The least direct gap is taken within one spin.", "With divalent europium this gap depends on the code: VASP's is usually about 0.3 eV narrower than our DFT code's.", "HSE06 with spin–orbit coupling isn't set up here for magnets.", "Coordinates of k are in the reciprocal axes of the conventional cell.", "The remaining notes are on the crystal's structure and ground state.", "r²SCAN can make the volume of a compound of divalent Eu 5% too small.", "r²SCAN puts europium's filled 4f states too high, so the real gap may be much wider than r²SCAN's.", "r²SCAN can choose the wrong magnetic order, or give one to a crystal that really has none."], "caution": "The crystal's structure or ground state is in some doubt; see the notes after the results.", "values": {"band_gap_eV": 2.43, "gap_type": "indirect, but nearly direct", "valence_top_at": "zone-boundary point k = (0, 0, 0.5)", "conduction_bottom_at": "Γ", "least_direct_gap_eV": 2.44, "least_direct_gap_at": "Γ", "band_gap_with_spin_orbit_eV": null}, "structure": {"cell": {"a": 9.147, "b": 5.111, "c": 6.065, "beta": 118.06}, "sites": [["Eu", "4i", 0.2064, 0, 0.6834], ["Zn", "2a", 0, 0, 0], ["B", "4i", 0.4433, 0, 0.2348], ["O", "4i", 0.2772, 0, 0.1607], ["O", "8j", 0.0308, 0.2675, 0.2734]], "relaxed_in": "r²SCAN", "starting_structure": "a calculated one from the Open Quantum Materials Database"}, "ground_state": {"method": "r²SCAN", "program": "our DFT code", "energy_above_hull_meV_per_atom": 73, "band_gap_eV": 0.42, "magnetic_order": "ferromagnetic"}, "notes_on_the_results": {"notes": ["Both edges belong to the majority spin.", "The remaining notes are on the crystal's structure and ground state.", "Going by its formulas, the lowest mixture of competing phases holds more trivalent Eu than the crystal does. r²SCAN binds that ion too weakly, and so puts the crystal too low against that mixture."]}, "run_times": {"this_property": ["Our DFT code, HSE06 single point with band energies (11 atoms, 60 k-points, bands at 4 k-points, spin-polarised): 21 s on 16 vCPUs (Intel Xeon)."]}}